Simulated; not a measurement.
{"material": "amorphous SiO₂/largely crystalline HfO₂ with an oxide layer of Pr, at 3.6×10¹⁴ cations/cm²", "family": "thinner and thicker dipole layers between amorphous silica and largely crystalline hafnia", "design": {"dopant": "Pr", "codopant": null, "share": 50, "cations": 4}, "added_cations_1e14_per_cm2": {"Pr": 3.63}, "method": "Learned potentials made this structure. NEP89 quenched the two films, and PET-MAD relaxed them, and then, with every mass set to 25 u, melted the middle of the stack at 5000 K, held it at 3200 K for 4.5 ps, cooled it to 1400 K in 9 ps and then to 100 K, and relaxed it. r²SCAN in our DFT code at 500 eV (PAW, Γ point, dipole correction) then relaxed it for up to 12 steps, towards 0.12 eV/Å. Atoms tagged 0 stayed where the potentials put them, and those tagged 2 moved as one body. The undoped stacks' and crystalline oxides' values were calculated beforehand in our DFT code, with the same PAW files. A threshold shift is the vacuum step of a blank, which is the same stack with a layer of HfO₂, less this stack's. The learned potential is poor for open 4f shells, so it melted La in place of Pr, and only the DFT relaxation tells the two apart. There Pr is trivalent, with its 4f electrons held in the core, so their levels are left out of the gap. The blank's layer has as many cations as this one. What HSE06 adds to the blank is taken from a blank with eight. No cell was tested for whether bonds still join the silica to the hafnia.", "check_against_measurements": "At this dose the method failed its check. With La, Al and Y, mean shifts from the blank were 0.165 V off, where predicting no shift gives 0.166, though the three came out in the measured order. From the stack with no layer, which wasn't the check's zero, they were 0.05 V off. The measured values were interpolated or scaled from other doses, and the other elements and quantities are unchecked at this one. No measured shift was compared for Pr.", "limits": "There is no silicon channel, gate metal or fixed charge, and the layer was put at the interface by hand. The potentials have no explicit long-range electrostatics. PET-MAD's energies favour large dipoles more than r²SCAN's do, so it probably exaggerates differences between layers. The slab's free faces can set its gap. The melt's height is fixed by an assumed volume for each oxide, which the added thickness mostly repeats.", "note": "This is one small glass. Its step scatters from glass to glass by 0.6 to 1.2 V, depending on the layer, so only the mean of many is a prediction. A state's shares are as our DFT code divides it among the atoms, and another division would give other shares.", "caution": "Some of these results are doubtful; see the notes after them.", "zero_of_the_shifts": "The blank only adds HfO₂ to HfO₂, which should shift nothing, yet its vacuum step lies 0.21 ± 0.05 V from that of the stack with no layer, for an unknown cause. So the zero of these shifts is unsure by about that much, and those from the blank were mostly more negative than the measured ones.", "threshold_shift_of_all_cells_V": {"mean": -0.309, "standard_error": 0.072, "cells": 127, "mean_from_the_stack_with_no_layer": -0.095}, "r2SCAN": {"vacuum_step_hafnia_less_silica_eV": -0.831, "slab_gap_eV": 4.418, "highest_filled_state_shares": {"Si": 0.0, "O": 0.96, "Hf": 0.04, "Pr": 0.0}, "lowest_empty_state_shares": {"Si": 0.06, "O": 0.54, "Hf": 0.2, "Pr": 0.2}, "threshold_shift_V": -1.576, "largest_force_left_eV_per_angstrom": 0.085, "dopants": {"Pr": {"effective_coordination_number": 5.16, "oxygen_bond_angstrom": 2.387, "share_of_its_oxygens_on_Si": 0.25, "share_of_its_oxygens_on_Hf": 0.85}}, "Si_O_Si_bridges": 45, "oxygens_on_one_Si": 6, "O_O_bonds": 0}, "structure_from_the_learned_potentials": {"cell_angstrom": [10.5, 10.5, 28.0], "elements": "Si O O O O O Si O O O O O Si Si O Si O O O Si O O O Si O Si Si Si O O Si Si O Si Si Si O O O Si Si O Si O O Si O O O O O Si O Si O O O O Si O Si O Si O O O O O O O O O O O O O O O Hf Hf O O O O O Hf Hf Hf Hf O O O O O O O Hf O Hf Hf O Hf O Hf Hf O O O O O Hf O O O O O O Hf O O O Hf O O Hf Hf O Hf O O Hf O Hf Hf O Hf O O O O O O Hf Hf Pr O O Pr O O Pr Pr O O", "tags": "1101111100111111100001001000011101100010000010000010101010100010111001111112221212212121112122112122222122211121121221121211111222122122111222111111111111", "positions_angstrom": [[8.537, 2.79, 12.362], [7.966, 6.371, 14.06], [5.498, 1.942, 7.791], [5.126, 7.4, 11.846], [7.45, 1.551, 12.351], [3.457, 7.745, 9.941], [2.363, 6.717, 9.395], [8.772, 1.27, 14.71], [8.62, 5.064, 6.691], [3.021, 6.167, 7.997], [2.034, 0.951, 11.731], [8.474, 3.593, 10.939], [4.76, 8.398, 10.584], [6.007, 1.302, 13.225], [4.105, 4.847, 11.481], [9.076, 6.966, 13.006], [6.604, 5.414, 11.04], [2.45, 4.68, 5.788], [6.457, 4.384, 8.02], [3.416, 8.642, 6.252], [3.221, 0.674, 7.431], [8.363, 5.73, 9.195], [1.993, 8.897, 7.048], [6.089, 3.212, 6.968], [8.947, 3.837, 17.092], [8.752, 9.887, 7.313], [2.376, 6.126, 6.482], [6.188, 8.374, 7.803], [5.011, 3.895, 5.965], [3.802, 1.55, 9.883], [2.502, 4.962, 11.864], [3.64, 0.831, 11.315], [9.232, 0.253, 6.014], [8.167, 5.183, 10.699], [7.128, 4.995, 14.203], [0.744, 7.982, 7.574], [3.233, 3.182, 7.783], [9.786, 8.64, 7.485], [1.017, 7.58, 9.106], [7.53, 5.58, 7.807], [8.826, 3.444, 6.592], [0.48, 1.343, 7.631], [0.002, 1.269, 6.071], [3.533, 9.895, 5.222], [1.894, 5.714, 10.541], [3.462, 3.5, 6.184], [7.404, 2.807, 6.121], [4.726, 8.61, 7.185], [8.807, 0.345, 8.632], [3.287, 2.171, 5.277], [5.691, 5.368, 13.507], [3.953, 1.818, 8.332], [3.681, 3.51, 17.029], [2.821, 0.724, 5.824], [1.752, 3.502, 11.747], [9.991, 2.781, 5.664], [4.66, 1.541, 12.331], [9.069, 2.975, 8.134], [5.345, 5.75, 11.967], [6.768, 6.92, 7.385], [9.789, 1.638, 8.691], [0.836, 6.633, 6.644], [0.883, 2.161, 11.492], [7.237, 9.408, 7.139], [4.148, 9.774, 11.238], [0.129, 1.881, 10.072], [10.084, 2.209, 12.516], [3.229, 7.18, 5.571], [1.272, 0.677, 5.31], [9.131, 5.988, 11.697], [8.037, 3.833, 13.499], [5.934, 8.544, 9.449], [0.934, 5.174, 18.231], [9.095, 7.205, 17.224], [9.068, 1.867, 19.178], [10.114, 5.422, 22.729], [2.057, 5.427, 22.768], [7.625, 3.679, 20.96], [2.568, 1.789, 17.224], [0.909, 0.172, 22.349], [9.044, 9.033, 19.104], [10.152, 3.671, 20.772], [2.058, 8.921, 22.768], [6.882, 4.66, 15.748], [4.859, 5.433, 22.71], [10.401, 0.173, 18.693], [3.49, 8.926, 21.234], [10.13, 3.61, 18.681], [0.058, 7.086, 18.584], [0.999, 2.063, 18.46], [4.86, 1.933, 22.712], [9.238, 0.169, 17.027], [10.151, 7.173, 20.772], [4.9, 7.178, 20.752], [3.668, 1.891, 19.121], [6.082, 2.075, 18.362], [8.742, 5.429, 21.256], [6.33, 8.928, 18.916], [8.742, 1.929, 21.256], [0.91, 7.174, 22.351], [7.627, 7.181, 20.961], [6.15, 0.181, 22.344], [4.859, 8.93, 22.708], [2.528, 8.879, 17.327], [0.911, 3.673, 22.351], [2.371, 0.173, 20.951], [4.899, 3.676, 20.756], [1.273, 0.013, 16.952], [8.613, 8.429, 12.485], [3.771, 5.488, 19.074], [6.152, 3.68, 22.343], [1.414, 2.28, 15.619], [3.778, 8.891, 19.035], [7.299, 5.431, 22.773], [6.571, 7.315, 16.995], [2.374, 3.676, 20.954], [10.114, 8.929, 22.728], [8.382, 9.953, 13.734], [9.0, 5.449, 19.142], [2.061, 1.922, 22.768], [7.894, 8.956, 15.271], [6.152, 7.181, 22.341], [6.252, 5.229, 18.509], [1.284, 7.344, 16.9], [5.154, 7.16, 18.615], [7.843, 5.591, 17.341], [0.06, 9.944, 14.037], [3.491, 1.926, 21.236], [7.302, 1.932, 22.778], [7.624, 0.182, 20.962], [4.845, 3.685, 18.687], [7.299, 8.932, 22.774], [3.49, 5.428, 21.236], [5.208, 0.173, 18.595], [2.371, 7.176, 20.949], [8.742, 8.932, 21.255], [3.813, 0.157, 17.088], [1.078, 8.898, 18.871], [5.918, 2.155, 14.545], [4.898, 0.179, 20.755], [10.119, 1.923, 22.725], [10.15, 0.169, 20.769], [7.855, 8.963, 17.419], [0.073, 0.804, 15.444], [2.454, 5.475, 16.466], [2.407, 5.826, 13.206], [6.369, 10.328, 16.855], [7.334, 2.11, 16.358], [6.253, 10.206, 13.53], [3.003, 8.822, 15.081], [5.36, 8.719, 15.249], [1.722, 8.234, 13.359], [10.482, 7.014, 13.74], [3.977, 7.316, 16.973]]}, "structure_after_r2SCAN": {"cell_angstrom": [10.5, 10.5, 28.0], "elements": "Si O O O O O Si O O O O O Si Si O Si O O O Si O O O Si O Si Si Si O O Si Si O Si Si Si O O O Si Si O Si O O Si O O O O O Si O Si O O O O Si O Si O Si O O O O O O O O O O O O O O O Hf Hf O O O O O Hf Hf Hf Hf O O O O O O O Hf O Hf Hf O Hf O Hf Hf O O O O O Hf O O O O O O Hf O O O Hf O O Hf Hf O Hf O O Hf O Hf Hf O Hf O O O O O O Hf Hf Pr O O Pr O O Pr Pr O O", "tags": "1101111100111111100001001000011101100010000010000010101010100010111001111112221212212121112122112122222122211121121221121211111222122122111222111111111111", "positions_angstrom": [[8.608, 2.767, 12.278], [7.929, 6.344, 13.912], [5.498, 1.942, 7.791], [5.189, 7.349, 11.83], [7.516, 1.538, 12.227], [3.467, 7.7, 9.979], [2.366, 6.701, 9.401], [8.961, 1.201, 14.533], [8.62, 5.064, 6.691], [3.021, 6.167, 7.997], [2.082, 0.92, 11.694], [8.536, 3.558, 10.85], [4.786, 8.356, 10.593], [6.108, 1.251, 13.134], [4.142, 4.845, 11.358], [9.136, 6.908, 12.945], [6.666, 5.374, 11.002], [2.45, 4.68, 5.788], [6.457, 4.384, 8.02], [3.416, 8.642, 6.252], [3.221, 0.674, 7.431], [8.396, 5.742, 9.164], [1.993, 8.897, 7.048], [6.089, 3.212, 6.968], [9.176, 3.833, 16.873], [8.752, 9.887, 7.313], [2.376, 6.126, 6.482], [6.188, 8.374, 7.803], [5.011, 3.895, 5.965], [3.837, 1.532, 9.876], [2.56, 4.922, 11.816], [3.686, 0.799, 11.303], [9.232, 0.253, 6.014], [8.229, 5.151, 10.656], [7.164, 4.933, 14.107], [0.744, 7.982, 7.574], [3.233, 3.182, 7.783], [9.786, 8.64, 7.485], [1.035, 7.582, 9.102], [7.53, 5.58, 7.807], [8.826, 3.444, 6.592], [0.48, 1.343, 7.631], [0.002, 1.269, 6.071], [3.533, 9.895, 5.222], [1.881, 5.698, 10.539], [3.462, 3.5, 6.184], [7.404, 2.807, 6.121], [4.726, 8.61, 7.185], [8.807, 0.345, 8.632], [3.287, 2.171, 5.277], [5.698, 5.204, 13.43], [3.953, 1.818, 8.332], [3.885, 3.48, 16.818], [2.821, 0.724, 5.824], [1.84, 3.46, 11.685], [9.991, 2.781, 5.664], [4.719, 1.504, 12.306], [9.069, 2.975, 8.134], [5.393, 5.695, 11.912], [6.768, 6.92, 7.385], [9.789, 1.638, 8.691], [0.836, 6.633, 6.644], [0.95, 2.135, 11.449], [7.237, 9.408, 7.139], [4.176, 9.74, 11.217], [0.17, 1.85, 10.044], [10.156, 2.214, 12.457], [3.229, 7.18, 5.571], [1.272, 0.677, 5.31], [9.222, 5.912, 11.648], [8.114, 3.792, 13.425], [5.941, 8.524, 9.442], [1.147, 5.158, 18.029], [9.295, 7.178, 17.013], [9.31, 1.844, 18.954], [10.348, 5.399, 22.515], [2.291, 5.404, 22.555], [7.859, 3.656, 20.747], [2.807, 1.746, 16.95], [1.143, 0.149, 22.135], [9.275, 9.007, 18.894], [10.386, 3.648, 20.558], [2.292, 8.898, 22.555], [6.987, 4.576, 15.656], [5.093, 5.41, 22.496], [10.628, 0.165, 18.484], [3.724, 8.903, 21.02], [10.362, 3.597, 18.467], [0.255, 7.074, 18.373], [1.229, 2.076, 18.175], [5.094, 1.91, 22.498], [9.462, 0.132, 16.822], [10.385, 7.15, 20.559], [5.134, 7.155, 20.538], [3.891, 1.84, 18.885], [6.315, 2.081, 18.182], [8.976, 5.406, 21.043], [6.548, 8.917, 18.719], [8.976, 1.906, 21.042], [1.144, 7.151, 22.137], [7.861, 7.158, 20.747], [6.384, 0.158, 22.13], [5.093, 8.908, 22.494], [2.714, 8.848, 17.144], [1.145, 3.65, 22.137], [2.605, 0.15, 20.737], [5.133, 3.654, 20.542], [1.496, -0.011, 16.761], [8.756, 8.367, 12.347], [3.98, 5.466, 18.838], [6.386, 3.657, 22.13], [1.67, 2.168, 15.336], [3.998, 8.877, 18.832], [7.533, 5.408, 22.559], [6.768, 7.305, 16.81], [2.608, 3.654, 20.74], [10.348, 8.907, 22.514], [8.511, 9.918, 13.557], [9.215, 5.429, 18.927], [2.295, 1.9, 22.554], [8.057, 8.93, 15.088], [6.386, 7.158, 22.127], [6.464, 5.221, 18.344], [1.467, 7.339, 16.708], [5.376, 7.145, 18.417], [8.042, 5.571, 17.156], [0.209, 9.875, 13.828], [3.725, 1.903, 21.023], [7.536, 1.91, 22.565], [7.858, 0.16, 20.748], [5.063, 3.663, 18.477], [7.533, 8.909, 22.56], [3.724, 5.405, 21.022], [5.428, 0.178, 18.403], [2.605, 7.153, 20.735], [8.976, 8.909, 21.041], [4.076, 0.09, 16.827], [1.293, 8.881, 18.687], [6.062, 2.051, 14.486], [5.132, 0.156, 20.541], [10.353, 1.9, 22.511], [10.384, 0.147, 20.556], [8.076, 8.936, 17.228], [0.284, 0.735, 15.227], [2.716, 5.47, 16.318], [2.501, 5.751, 13.182], [6.631, 10.368, 16.705], [7.609, 2.097, 16.212], [6.368, 10.146, 13.353], [3.13, 8.8, 14.915], [5.492, 8.883, 15.206], [1.771, 8.124, 13.288], [10.498, 6.91, 13.749], [4.185, 7.3, 16.77]]}, "notes_on_the_results": {"known_limit": "Where our DFT code holds a lanthanide's 4f shell in the core, it uses pslibrary's PAW files with an added f projector. That projector was set by agreement with VASP, so a repeat in VASP isn't wholly independent. "}, "run_times": ["melt and quench of 2 cells with the learned potential PET-MAD, 64 runs (154 atoms): 2,975 to 7,373 s each on 4 vCPUs (AMD EPYC, Intel Xeon).", "r²SCAN relaxation in our DFT code, 128 runs (154 atoms): 126 to 710 s each on 16 vCPUs (AMD EPYC, Intel Xeon).", "HSE06 single point in our DFT code, 4 runs (154 atoms): 412 to 942 s each on 16 vCPUs (AMD EPYC, Intel Xeon)."]}